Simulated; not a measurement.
{"formula": "Rb2CaCu3F12", "space_group": "C2/m", "property": "magnetic ground state among collinear orders", "method": {"name": "r²SCAN", "program": "dft", "known_error": "On oxides and halides that come out as metals without a U in our tests, it told rightly whether a magnet has a net moment or is an antiferromagnet in 25 of 44, and gave moments to 32 of 38 that have no magnetic order. Its competing phases and elements may have used any of our builds. Put on one zero, their energies agreed within 0.13 meV per atom in nine of ten, but about one magnetic run in fifty ended in another state."}, "notes": ["The moments are spins alone, and a site's is that within a sphere whose radius is about 0.4 of its atom's shortest bond.", "A label such as Cu2 counts that element's sites, in the structure's order.", "The polarisation is averaged over about 0.1 eV.", "Without a U, r²SCAN can turn an insulating oxide or halide with moments into a metal.", "r²SCAN can give a metal moments that are too large, or that the real one lacks, and can choose the wrong order."], "caution": "Some of these results are doubtful; see the notes after them.", "structure": {"cell": {"a": 12.34, "b": 7.414, "c": 7.097, "beta": 123.93}, "sites": [["Rb", "4i", 0.3779, 0, 0.6029], ["Ca", "2a", 0, 0, 0], ["Cu", "2c", 0, 0, 0.5], ["Cu", "4e", 0.25, 0.25, 0], ["F", "4i", 0.1046, 0, 0.3878], ["F", "4i", 0.3052, 0, 0.0796], ["F", "8j", 0.0997, 0.1926, 0.7101], ["F", "8j", 0.1487, 0.2268, 0.1221]], "relaxed_in": "r²SCAN", "starting_structure": "a calculated one from the Alexandria database"}, "values": {"magnetic_order": "ferrimagnetic", "kind_of_order_is_decided_in_this_method": false, "net_moment_μB_per_formula_unit": 1.55, "magnetisation_T": 0.067, "site_moments_μB": {"Cu2": 1.05, "Cu1": -1.04, "F2": 0.14, "F1": -0.1, "F4": 0.1}, "spin_polarisation_at_fermi_level_percent": 53, "list_of_orders": [{"order": "the ground state's order (spins opposed in 2/3 of the Cu–Cu pairs at 3.67 Å, 2/3 at 6.16 Å and 2/3 at 6.36 Å)", "energy_meV_per_magnetic_atom": -28}, {"order": "spins opposed in 2/3 of the Cu–Cu pairs at 3.67 Å, 1/3 at 6.16 Å and 2/3 at 6.36 Å", "energy_meV_per_magnetic_atom": -28}, {"order": "spins opposed in 2/3 of the Cu–Cu pairs at 3.67 Å, 2/3 at 6.16 Å and 1/3 at 6.36 Å", "energy_meV_per_magnetic_atom": -15.1}, {"order": "spins opposed in 2/3 of the Cu–Cu pairs at 3.67 Å, 1/3 at 6.16 Å and 1/3 at 6.36 Å", "energy_meV_per_magnetic_atom": -15.0}, {"order": "parallel spins", "energy_meV_per_magnetic_atom": 0}]}, "ground_state": {"method": "r²SCAN", "program": "dft", "energy_above_hull_meV_per_atom": 9}, "notes_on_the_results": {"notes": ["By their coarse meshes of k-points, the list's energies can be several meV off.", "The crystal's relaxation began in space group R-3m with 18 atoms in the primitive cell, and didn't keep that symmetry.", "The magnetic order is undecided, since the lowest states are too close to rank with confidence. One of them has opposed spins and no net moment, and the values are for another. Spins are opposed in all of the Cu1–Cu2 pairs at 3.65 Å and in none of the Cu2–Cu2 pairs at 3.71 Å. The pairs that F bridges at over 140° are Cu–F–Cu at 3.65 Å (145°), all opposed; and Cu–F–Cu at 3.71 Å (144°), all parallel.", "This is the lowest state found from eight collinear starts. The list's distances and energies, per Cu, are from rougher runs with fewer k-points, on the structure relaxed from parallel spins. With the two compared states relaxed and with the full k-points, this state lies 32 meV per Cu below parallel spins. The list leaves out further states, from −3.1 up.", "By our own fit to the orders' energies, the Cu–Cu pairs at 3.67 Å favour opposed spins, yet this order has 1/3 of them parallel. So a non-collinear order, which this search leaves out, is likely to be lower on the undistorted crystal, although this order's distortion can make up for that.", "The ground state's Fermi level lies about 0.5 eV above a gap of about 0.5 eV, with 1 electron between them for every 18 atoms. It isn't a half-metal: the majority spin has a gap of 0.92 eV, but the Fermi level lies 0.07 eV above it."]}}